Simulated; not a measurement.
{"material": "amorphous SiO₂/largely crystalline HfO₂ with an oxide layer of 50% B and 50% Ce", "family": "dipole layers between amorphous silica and largely crystalline hafnia", "design": {"dopant": "B", "codopant": "Ce", "share": 50}, "added_cations_1e14_per_cm2": {"B": 3.63, "Ce": 3.63}, "method": "Learned potentials made this structure. NEP89 quenched the two films, and PET-MAD relaxed them, and then, with every mass set to 25 u, melted the middle of the stack at 5000 K, held it at 3200 K for 4.5 ps, cooled it to 1400 K in 9 ps and then to 100 K, and relaxed it. r²SCAN at 500 eV (PAW, Γ point, dipole correction) then relaxed it for up to 12 steps, towards 0.12 eV/Å. Atoms tagged 0 stayed where the potentials put them, and those tagged 2 moved as one body. The undoped stacks' and crystalline oxides' values were calculated beforehand in the DFT code, with the same PAW files. A threshold shift is the vacuum step of a blank, which is the same stack with a layer of HfO₂, less this stack's.", "check_against_measurements": "This method missed its check: for six elements, differences between mean shifts were 0.32 V off, where 0.25 was allowed and predicting no change gives 0.44. That supports a large change's direction, and not its size. The other quantities are unchecked. No measured shift was compared for B. No measured shift was compared for Ce.", "limits": "There is no silicon channel, gate metal or fixed charge, and the layer was put at the interface by hand. The potentials have no explicit long-range electrostatics. PET-MAD's energies favour large dipoles more than r²SCAN's do, so it probably exaggerates differences between layers. The slab's free faces can set its gap. The melt's height is fixed by an assumed volume for each oxide, which the added thickness mostly repeats.", "note": "This is one small glass. Its step scatters from glass to glass by 0.6 to 1.2 V, depending on the layer, so only the mean of many is a prediction. A state's shares are as the DFT code divides it among the atoms, and another division would give other shares.", "zero_of_the_shifts": "The blank only adds HfO₂ to HfO₂, which should shift nothing, yet its vacuum step lies 0.26 ± 0.05 V from that of the stack with no layer, for an unknown cause. So the zero of these shifts is unsure by about that much, and those from the blank were mostly more negative than the measured ones.", "threshold_shift_of_all_cells_V": {"mean": -0.518, "standard_error": 0.064, "cells": 124, "mean_from_the_stack_with_no_layer": -0.257}, "r2SCAN": {"vacuum_step_hafnia_less_silica_eV": -0.646, "slab_gap_eV": 1.756, "highest_filled_state_shares": {"O": 0.95, "Si": 0.0, "Hf": 0.04, "B": 0.0, "Ce": 0.01}, "lowest_empty_state_shares": {"O": 0.04, "Si": 0.0, "Hf": 0.0, "B": 0.0, "Ce": 0.96}, "threshold_shift_V": -0.854, "largest_force_left_eV_per_angstrom": 0.089, "dopants": {"B": {"effective_coordination_number": 2.99, "oxygen_bond_angstrom": 1.372, "share_of_its_oxygens_on_Si": 0.1, "share_of_its_oxygens_on_Hf": 0.5}, "Ce": {"effective_coordination_number": 4.46, "oxygen_bond_angstrom": 2.194, "share_of_its_oxygens_on_Si": 0.18, "share_of_its_oxygens_on_Hf": 0.71}}, "Si_O_Si_bridges": 45, "oxygens_on_one_Si": 6, "O_O_bonds": 0}, "structure_from_the_learned_potentials": {"cell_angstrom": [10.5, 10.5, 29.0], "elements": "O Si O O O O Si O O O Si O O O Si O O Si O Si O Si O O O Si O Si Si O Si Si O O O O Si O O O O O Si O O O O O Si Si Si Si O O O O O O O O Si O O Si Si Si O O Si O Si O O Hf O Hf Hf Hf Hf O Hf O Hf Hf O O Hf O Hf O Hf O Hf O O Hf O O O Hf O Hf O O O O O O O O O O Hf O O O O O O O O O O O Hf Hf Hf O Hf O O Hf O O O O Hf O Hf O Hf O O O B O B O O O B O B O O O O Ce O Ce Ce O O O O Ce", "tags": "0101000010011010010001010111010000100011110111101101010110111110100100111122112212211212121122221111122122211221212221111222122111121211122221211111111111111111111111", "positions_angstrom": [[2.121, 7.28, 5.346], [6.549, 8.892, 10.022], [10.264, 1.556, 8.081], [3.01, 8.72, 14.899], [2.691, 8.242, 7.835], [8.355, 8.876, 6.9], [4.831, 10.38, 6.229], [0.05, 10.174, 6.12], [0.565, 10.132, 14.299], [6.27, 8.581, 8.468], [0.687, 0.964, 6.857], [2.538, 9.141, 10.935], [1.452, 2.465, 9.995], [10.127, 7.461, 5.717], [1.5, 8.018, 11.424], [0.096, 8.623, 8.132], [5.405, 4.219, 6.495], [5.409, 4.785, 10.15], [1.073, 3.748, 7.685], [0.381, 2.865, 8.84], [3.674, 9.359, 5.651], [9.405, 4.098, 11.188], [3.021, 3.514, 5.822], [7.54, 7.758, 10.629], [0.8, 4.905, 5.362], [6.58, 2.866, 11.733], [9.205, 9.446, 18.081], [6.46, 8.03, 13.919], [0.868, 6.426, 5.929], [6.031, 3.249, 10.232], [1.425, 3.586, 6.11], [3.498, 0.993, 8.452], [4.831, 1.484, 5.755], [4.603, 10.494, 7.822], [7.355, 10.222, 10.536], [6.742, 6.724, 6.738], [9.913, 8.779, 6.67], [4.023, 2.496, 8.054], [3.623, 0.755, 10.036], [2.763, 2.848, 12.32], [8.968, 0.192, 12.654], [9.044, 5.678, 11.384], [6.857, 8.356, 6.982], [3.967, 4.724, 10.903], [2.072, 7.117, 12.621], [9.695, 3.694, 9.628], [6.393, 5.594, 11.156], [1.055, 6.288, 7.548], [3.878, 4.033, 12.384], [7.653, 6.497, 11.615], [1.317, 7.613, 8.438], [0.029, 10.264, 12.795], [0.813, 2.128, 5.707], [0.2, 8.889, 11.926], [2.126, 0.716, 7.599], [3.994, 0.096, 12.573], [0.945, 0.991, 12.156], [6.137, 9.443, 5.986], [6.623, 1.373, 12.367], [1.248, 7.219, 10.012], [3.857, 10.019, 11.084], [0.224, 3.599, 12.005], [3.601, 4.958, 13.643], [5.452, 5.758, 7.109], [7.462, 10.497, 12.14], [3.242, 7.932, 6.317], [4.287, 6.706, 6.502], [5.091, 9.028, 10.697], [4.372, 2.923, 6.511], [5.309, 5.519, 8.715], [1.343, 2.466, 11.624], [7.511, 6.957, 13.187], [0.744, 9.716, 20.065], [7.901, 5.74, 18.145], [2.539, 3.437, 21.633], [4.289, 4.851, 22.119], [3.022, 6.811, 14.374], [9.446, 3.199, 19.473], [4.289, 10.098, 22.133], [6.044, 5.963, 21.839], [4.311, 6.098, 18.186], [9.538, 3.434, 21.637], [0.789, 4.849, 22.119], [1.171, 6.7, 17.521], [7.666, 3.493, 15.036], [2.539, 0.711, 21.837], [9.724, 8.242, 19.573], [4.288, 8.725, 23.604], [2.564, 8.791, 19.462], [7.785, 3.476, 23.592], [4.1, 0.815, 18.102], [2.961, 7.661, 17.765], [9.54, 2.183, 23.221], [2.538, 8.685, 21.649], [4.286, 3.479, 23.59], [0.79, 10.097, 22.133], [6.386, 9.53, 17.664], [4.34, 4.717, 19.954], [2.666, 2.49, 17.702], [7.961, 0.605, 18.432], [1.68, 1.51, 15.799], [7.791, 4.849, 22.123], [0.789, 6.283, 23.65], [7.714, 2.099, 19.817], [4.29, 1.04, 23.65], [6.036, 3.439, 21.635], [6.037, 8.686, 21.65], [0.752, 4.09, 19.947], [7.63, 9.906, 20.055], [0.79, 1.039, 23.651], [0.792, 3.478, 23.59], [7.869, 5.595, 15.987], [2.54, 7.43, 23.228], [7.748, 4.631, 19.97], [7.795, 6.283, 23.653], [9.539, 0.706, 21.842], [6.041, 0.712, 21.839], [8.986, 4.093, 17.817], [4.484, 0.517, 16.073], [8.241, 0.77, 16.333], [9.693, 6.693, 18.053], [9.54, 5.961, 21.835], [9.537, 8.683, 21.648], [4.289, 6.284, 23.648], [6.051, 3.257, 19.456], [7.788, 10.097, 22.135], [6.04, 2.187, 23.22], [4.47, 7.398, 19.725], [2.66, 3.626, 19.47], [7.795, 7.299, 19.636], [4.146, 5.975, 16.07], [2.54, 2.188, 23.219], [5.962, 4.69, 17.933], [2.538, 5.963, 21.834], [9.851, 1.487, 18.465], [5.054, 3.056, 15.502], [6.157, 8.482, 19.555], [7.79, 1.038, 23.654], [9.541, 7.429, 23.228], [0.79, 8.724, 23.604], [6.041, 7.432, 23.23], [4.409, 9.974, 19.758], [7.785, 8.723, 23.606], [9.867, 4.485, 15.116], [8.534, 4.489, 15.46], [6.706, 9.435, 13.124], [0.638, 4.735, 15.523], [8.116, 3.338, 11.814], [5.068, 7.238, 13.858], [1.371, 3.807, 16.2], [1.911, 2.616, 16.544], [0.724, 8.488, 16.693], [6.444, 8.423, 16.833], [6.744, 8.454, 15.496], [1.075, 7.316, 19.506], [4.244, 2.223, 19.589], [2.505, 5.181, 18.204], [6.505, 1.51, 15.574], [1.253, 5.987, 15.443], [2.944, 0.154, 14.439], [0.25, 10.394, 16.824], [6.144, 1.708, 17.896], [5.438, 3.533, 12.723], [2.39, 10.292, 18.066], [6.199, 7.256, 17.555], [5.73, 4.92, 15.142]]}, "structure_after_r2SCAN": {"cell_angstrom": [10.5, 10.5, 29.0], "elements": "O Si O O O O Si O O O Si O O O Si O O Si O Si O Si O O O Si O Si Si O Si Si O O O O Si O O O O O Si O O O O O Si Si Si Si O O O O O O O O Si O O Si Si Si O O Si O Si O O Hf O Hf Hf Hf Hf O Hf O Hf Hf O O Hf O Hf O Hf O Hf O O Hf O O O Hf O Hf O O O O O O O O O O Hf O O O O O O O O O O O Hf Hf Hf O Hf O O Hf O O O O Hf O Hf O Hf O O O B O B O O O B O B O O O O Ce O Ce Ce O O O O Ce", "tags": "0101000010011010010001010111010000100011110111101101010110111110100100111122112212211212121122221111122122211221212221111222122111121211122221211111111111111111111111", "positions_angstrom": [[2.121, 7.28, 5.346], [6.533, 8.896, 10.005], [10.264, 1.556, 8.081], [2.856, 8.753, 14.66], [2.691, 8.242, 7.835], [8.355, 8.876, 6.9], [4.831, 10.38, 6.229], [0.05, 10.174, 6.12], [0.404, 10.127, 14.225], [6.27, 8.581, 8.468], [0.687, 0.964, 6.857], [2.567, 9.151, 11.234], [1.452, 2.455, 9.983], [10.127, 7.461, 5.717], [1.44, 8.021, 11.44], [0.096, 8.623, 8.132], [5.405, 4.219, 6.495], [5.408, 4.772, 10.122], [1.073, 3.748, 7.685], [0.381, 2.865, 8.84], [3.674, 9.359, 5.651], [9.409, 4.113, 11.164], [3.021, 3.514, 5.822], [7.547, 7.772, 10.585], [0.8, 4.905, 5.362], [6.58, 2.89, 11.676], [9.025, 9.513, 17.763], [6.405, 8.051, 13.755], [0.868, 6.426, 5.929], [6.039, 3.243, 10.169], [1.425, 3.586, 6.11], [3.498, 0.993, 8.452], [4.831, 1.484, 5.755], [4.603, 10.494, 7.822], [7.315, 10.266, 10.421], [6.742, 6.724, 6.738], [9.913, 8.779, 6.67], [4.023, 2.496, 8.054], [3.57, 0.703, 10.024], [2.755, 2.834, 12.29], [8.953, 0.298, 12.486], [9.052, 5.694, 11.328], [6.857, 8.356, 6.982], [3.948, 4.698, 10.831], [1.856, 6.979, 12.561], [9.697, 3.7, 9.607], [6.394, 5.584, 11.122], [1.055, 6.288, 7.548], [3.858, 4.029, 12.315], [7.655, 6.5, 11.556], [1.317, 7.613, 8.438], [-0.035, 10.283, 12.705], [0.813, 2.128, 5.707], [0.123, 8.917, 11.83], [2.126, 0.716, 7.599], [4.154, 0.23, 12.54], [0.972, 0.983, 12.143], [6.137, 9.443, 5.986], [6.625, 1.403, 12.306], [1.296, 7.276, 10.0], [3.891, 10.033, 11.123], [0.215, 3.591, 11.986], [3.579, 5.001, 13.528], [5.452, 5.758, 7.109], [7.45, 10.538, 12.016], [3.242, 7.932, 6.317], [4.287, 6.706, 6.502], [5.069, 9.006, 10.67], [4.372, 2.923, 6.511], [5.309, 5.519, 8.715], [1.333, 2.466, 11.605], [7.474, 6.956, 13.111], [0.599, 9.805, 19.702], [7.764, 5.828, 17.88], [2.401, 3.526, 21.322], [4.151, 4.941, 21.808], [2.916, 6.842, 14.249], [9.309, 3.277, 19.159], [4.151, 10.188, 21.821], [5.905, 6.053, 21.527], [4.186, 6.167, 17.978], [9.4, 3.523, 21.326], [0.651, 4.938, 21.808], [1.032, 6.705, 17.321], [7.544, 3.574, 14.772], [2.4, 0.801, 21.525], [9.583, 8.323, 19.274], [4.15, 8.814, 23.293], [2.421, 8.858, 19.162], [7.647, 3.565, 23.28], [3.987, 0.879, 17.823], [2.822, 7.692, 17.514], [9.402, 2.272, 22.91], [2.4, 8.774, 21.338], [4.147, 3.569, 23.278], [0.652, 10.186, 21.821], [6.209, 9.627, 17.404], [4.219, 4.777, 19.656], [2.453, 2.517, 17.449], [7.81, 0.69, 18.13], [1.556, 1.656, 15.457], [7.653, 4.938, 21.811], [0.65, 6.372, 23.338], [7.581, 2.18, 19.52], [4.151, 1.13, 23.338], [5.898, 3.528, 21.324], [5.898, 8.776, 21.338], [0.608, 4.171, 19.619], [7.494, 9.992, 19.749], [0.652, 1.128, 23.339], [0.654, 3.567, 23.278], [7.729, 5.685, 15.73], [2.401, 7.519, 22.917], [7.609, 4.707, 19.66], [7.656, 6.372, 23.341], [9.401, 0.795, 21.53], [5.903, 0.801, 21.527], [8.831, 4.164, 17.502], [4.349, 0.544, 15.792], [8.099, 0.847, 16.032], [9.555, 6.744, 17.81], [9.402, 6.051, 21.523], [9.399, 8.772, 21.336], [4.151, 6.374, 23.337], [5.919, 3.323, 19.157], [7.65, 10.186, 21.823], [5.901, 2.276, 22.908], [4.33, 7.486, 19.483], [2.516, 3.68, 19.183], [7.652, 7.384, 19.362], [4.022, 6.042, 15.876], [2.402, 2.277, 22.907], [5.828, 4.761, 17.627], [2.4, 6.053, 21.522], [9.709, 1.565, 18.16], [4.94, 3.081, 15.318], [6.02, 8.564, 19.288], [7.651, 1.127, 23.343], [9.402, 7.519, 22.917], [0.651, 8.814, 23.293], [5.903, 7.522, 22.919], [4.26, 10.059, 19.462], [7.646, 8.813, 23.294], [9.707, 4.654, 14.791], [8.393, 4.583, 15.187], [6.726, 9.434, 12.947], [0.454, 4.803, 15.296], [8.111, 3.36, 11.763], [4.99, 7.312, 13.679], [1.018, 3.848, 16.092], [1.697, 2.694, 16.306], [0.6, 8.513, 16.547], [6.309, 8.508, 16.602], [6.684, 8.535, 15.296], [0.939, 7.37, 19.272], [4.115, 2.298, 19.284], [2.402, 5.219, 17.93], [6.382, 1.557, 15.24], [1.166, 5.997, 15.238], [2.828, 0.215, 14.255], [0.142, 10.451, 16.622], [6.014, 1.779, 17.595], [5.414, 3.528, 12.651], [2.288, 10.348, 17.725], [6.053, 7.334, 17.299], [5.619, 4.979, 15.011]]}, "run_times": ["melt and quench of 2 cells with the learned potential PET-MAD, 64 runs (166 atoms): 3,548 to 6,232 s each on 4 vCPUs (AMD EPYC, Intel Xeon).", "r²SCAN relaxation, 127 runs (166 atoms): 503 to 9,206 s each on 16 vCPUs (AMD EPYC, Intel Xeon).", "HSE06 single point, 4 runs (166 atoms): 653 to 1,732 s each on 16 vCPUs (AMD EPYC, Intel Xeon)."]}